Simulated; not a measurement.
{"formula": "Ba2Pd6GaB", "space_group": "R-3m", "property": "relaxed structure and formation energy", "method": {"name": "r²SCAN", "program": "dft", "known_error": "On alloys and other crystals with few anions or none in our tests, it missed measured formation enthalpies by 0.05 eV per atom and volumes by 1.5% on average. Its competing phases and elements may have used any of our builds. Put on one zero, their energies agreed within 0.13 meV per atom in nine of ten, but about one magnetic run in fifty ended in another state."}, "notes": ["A learned potential took the relaxation's first steps, and DFT finished it. No distortion of lower symmetry was looked for, except any that an order of spins or orbitals brings, so the crystal may be unstable against one.", "The hull is built from a list of measured and predicted phases of these elements, in the same method. Most of those were relaxed by a learned potential and then loosely by DFT, which in a few left the potential's cell as it was.", "In our tests the cohesive energies of 22 transition metals missed by 0.4 eV per atom on average, and a compound carries its elements' errors in proportion.", "The states at the Fermi level are averaged over about 0.1 eV.", "Our list of phases has no other structure of this formula, so none was compared."], "values": {"formation_energy_eV_per_atom": -0.589, "energy_above_hull_meV_per_atom": 36, "cohesive_energy_eV_per_atom": 4.36, "band_gap_eV": 0.0, "states_at_fermi_level_per_eV_per_atom": 0.42, "unenhanced_sommerfeld_coefficient_mJ_per_K2_per_mol_of_atoms": 1.0, "density_g_per_cm3": 8.46, "volume_Å3_per_atom": 19.51, "magnetic_order": "none", "dimensions_of_bonding": 3, "is_polar": false, "nearest_neighbours_Å": {"Pd–B": 2.14, "Pd–Ga": 2.61, "Ba–Pd": 3.17}, "neighbours": {"Ba": "12 Pd (6 at 3.17, 3 at 3.57 and 3 at 3.59 Å), 3 Ga at 3.61 Å and 3 Ba at 4.03 Å", "Pd": "1 B at 2.14 Å, 1 Ga at 2.61 Å, 4 Pd (2 at 2.80 and 2 at 2.84 Å) and 4 Ba (2 at 3.17, 1 at 3.57 and 1 at 3.59 Å) [2 more Pd at 3.20 Å]", "Ga": "6 Pd at 2.61 Å and 6 Ba at 3.61 Å [icosahedron]", "B": "6 Pd at 2.14 Å [BPd₆ octahedron, angles 83 to 97°]"}, "lowest_mixture_of_other_formulas": [{"formula": "BaPd4B", "space_group": "Pnma", "share_of_atoms": 0.471, "formation_energy_eV_per_atom": -0.524, "structure_is_from": "the Materials Project"}, {"formula": "BaPd3Ga2", "space_group": "Imma", "share_of_atoms": 0.3, "formation_energy_eV_per_atom": -0.776, "structure_is_from": "our own calculations"}, {"formula": "BaPd2", "space_group": "Fd-3m", "share_of_atoms": 0.204, "formation_energy_eV_per_atom": -0.648, "structure_is_from": "the Materials Project"}, {"formula": "BaB6", "space_group": "Pm-3m", "share_of_atoms": 0.025, "formation_energy_eV_per_atom": -0.503, "structure_is_from": "the Materials Project"}], "energy_above_that_mixture_meV_per_atom": 36}, "structure": {"cell": {"a": 6, "c": 18.771}, "sites": [["Ba", "6c", 0, 0, 0.2787], ["Pd", "18h", 0.1555, 0.8445, 0.1093], ["Ga", "3a", 0, 0, 0], ["B", "3b", 0, 0, 0.5]], "relaxed_in": "r²SCAN", "before_relaxation": {"source": "a calculated one from the Alexandria database", "space_group": "R-3m", "cell": {"a": 6.057, "c": 18.98}, "sites": [["Ba", "6c", 0, 0, 0.2795], ["Pd", "18h", 0.1563, 0.8437, 0.1093], ["Ga", "3a", 0, 0, 0], ["B", "3b", 0, 0, 0.5]]}}, "notes_on_the_results": {"notes": ["The formation energy is relative to bcc Ba, fcc Pd (ferromagnetic in r²SCAN, unlike the real metal; the moments lower that metal by about 10 meV per Pd atom), α-Ga and α-rhombohedral B.", "No lower state came from starting with parallel spins."]}, "run_times": {"relaxation_and_ground_state": ["The learned potential PET-MAD, first guess at the structure, which DFT may not use (10 atoms): 12 s on 4 vCPUs (AMD EPYC).", "r²SCAN single point, 5 runs (10 atoms): from 10 s (196 k-points, light settings) to 17 s (196 k-points, spin-polarised, light settings) on 4 vCPUs (AMD EPYC), summing to 72 s.", "r²SCAN relaxation (10 atoms, 200 k-points, 5 steps): 9 s on 16 vCPUs (AMD EPYC).", "r²SCAN single point with band energies (10 atoms, 245 k-points, bands at 162 k-points): 15 s on 16 vCPUs (AMD EPYC).", "Together these used 12 vCPU-minutes."]}}